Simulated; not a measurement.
{"formula": "Sr2Pd4Ga3Al", "space_group": "P-4m2", "property": "electron–phonon coupling and superconductivity", "method": {"name": "Harmonic phonons and their coupling to the electrons by linear response in r²SCAN, without spin–orbit coupling, and then the isotropic Eliashberg equations, with an assumed μ* of 0.13, the conventional value (arXiv:cond-mat/9604124), which we take at the phonons' root mean square energy", "program": "dft", "known_error": "In our tests on 39 superconductors it gave 0.3 to 5.5 times the measured transition temperature, and typically 1.3 times, on 20 its λ was typically 1.5 times the value inferred from experiment, and a few metals that hardly superconduct, or don't, got transitions of up to 12 K."}, "notes": ["The mesh of phonons stands for a supercell 12 Å wide. The electrons' smearing of 0.4 eV, with which the phonons were calculated, can hide a weak charge-density wave. For the sums over the Fermi surface, the phonons and their coupling were interpolated onto a much denser mesh.", "Spin fluctuations are left out, and if they are strong here they would lower the transition, or remove it.", "Our own script gets the gap at 0 K, which is Δ and not 2Δ, from the isotropic transition by Mitrović's fit, the coherence length from that gap, and the penetration depth from λ and the plasma energy, as means over directions for a crystal without defects."], "structure": {"cell": {"a": 4.435, "c": 10.139}, "sites": [["Sr", "2g", 0, 0.5, 0.2435], ["Pd", "1a", 0, 0, 0], ["Pd", "1b", 0.5, 0.5, 0], ["Pd", "2g", 0, 0.5, 0.6276], ["Ga", "1c", 0.5, 0.5, 0.5], ["Ga", "2g", 0, 0.5, 0.8796], ["Al", "1d", 0, 0, 0.5]], "relaxed_in": "r²SCAN", "starting_structure": "a calculated one from the Alexandria database"}, "values": {"electron_phonon_coupling_lambda": 0.58, "lambda_by_the_element_that_moves": {"Sr": 0.09, "Pd": 0.29, "Ga": 0.16, "Al": 0.04}, "three_lowest_branches_share_of_lambda_percent": 48, "most_strongly_coupled_share_of_the_zone_that_gives_half_of_lambda_percent": 45, "superconducting_temperature_K": 1.0, "superconducting_temperature_at_other_mu_star_K": {"0.10": 1.6, "0.16": 0.62}, "superconducting_temperature_anisotropic_K": 1.1, "superconducting_temperature_by_mcmillans_formula_K": 1.3, "superconducting_temperature_by_allen_and_dynes_formula_K": 1.3, "superconducting_gap_meV": 0.16, "gap_spread_percent": 49, "london_penetration_depth_nm": 50, "coherence_length_nm": 510, "sommerfeld_coefficient_with_phonon_enhancement_mJ_per_K2_per_mol_of_formula_units": 19, "states_of_both_spins_at_fermi_level_per_eV_per_atom": 0.5, "plasma_energy_eV": 4.9, "root_mean_square_fermi_speed_1e6_m_per_s": 0.61, "coupling_weighted_logarithmic_mean_phonon_energy_meV": 7.8, "coupling_weighted_root_mean_square_phonon_energy_meV": 12, "lambda_times_mean_square_phonon_energy_meV2": 90, "phonon_energy_below_which_half_of_lambda_lies_meV": 7.6, "highest_phonon_energy_meV": 31}, "ground_state": {"method": "r²SCAN", "program": "dft", "energy_above_hull_meV_per_atom": 30, "magnetic_order": "none"}, "notes_on_the_results": {"notes": ["The anisotropic transition temperature is from equations that let the gap vary over the Fermi surface, and follow the density of states away from the Fermi level. At a quarter of that temperature, the middle 90% of the states at the Fermi level have gaps of 0.11 to 0.19 meV, a spread of 49% of their mean.", "With an eighth of the points on the mesh for the Fermi surface, λ comes out within 1%, and the transition within 0.1 K. The full mesh's density of states is within 3% of the converged one. The phonons' own mesh wasn't refined. At q = (0, 0, 0.5), q = (0.5, 0, 0.5) and q = (0.5, 0.5, 0.5) in the reciprocal axes of the cell that is given, where a distortion would double the primitive cell, the phonons are merely interpolated, so an instability there could be missed."]}, "run_times": {"this_property": ["r²SCAN single point, 2 runs (10 atoms): 20 s (75 k-points) and 33 s (432 k-points) on 4 vCPUs (Intel Xeon).", "r²SCAN relaxation (10 atoms, 196 k-points, 6 steps): 9 s on 16 vCPUs (Intel Xeon).", "r²SCAN DFPT electron–phonon coupling with its ground state, Boltzmann resistivity and Eliashberg equations (10 atoms, 216 k-points, 8-point q-mesh, 4,096-point fine k- and q-mesh): 33 min on 60 vCPUs (Intel Xeon).", "Together these used 33 vCPU-hours."]}}